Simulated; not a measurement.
{"formula": "BaSr2Sb2", "space_group": "P-3m1", "property": "effective masses", "method": {"name": "r²SCAN+rVV10 without spin–orbit coupling or phonons, as the bare bands' conductivity masses, averaged over each edge's carriers at 300 K", "program": "The DFT code and BoltzTraP2 26.3.1", "known_error": "In our tests against HSE06 with spin–orbit coupling, r²SCAN's mean masses were 8% off for the electrons of 12 semiconductors and 13% off for the holes of nine, which were mostly too light."}, "notes": ["A carrier's mass is the harmonic mean over directions.", "The distance to the next band is the least at one k-point, among the states within 0.1 eV of the edge.", "Spin–orbit coupling on its heavy atoms can change the masses markedly.", "The remaining notes are on the crystal's structure and ground state.", "The gap in r²SCAN+rVV10 is typically 20 to 30% too narrow, by our tests."], "structure": {"cell": {"a": 5.442, "c": 8.195}, "sites": [["Ba", "1a", 0, 0, 0], ["Sr", "2d", "1/3", "2/3", 0.3485], ["Sb", "2d", "1/3", "2/3", 0.765]], "relaxed_in": "r²SCAN+rVV10", "starting_structure": "a calculated one, made by putting other elements into a structure from the Materials Project or the Crystallography Open Database and relaxing it with the learned potential PET-OMat"}, "values": {"electron_mass_mₑ": 0.67, "electron_masses_by_direction_mₑ": {"in the ab plane": 0.66, "along c": 0.69}, "electron_density_of_states_mass_mₑ": 1.4, "effective_density_of_conduction_states_at_300_K_per_cm3": 4.1e+19, "conduction_bottom_at": "M", "distance_to_the_next_conduction_band_eV": 1.01, "hole_mass_mₑ": 0.86, "hole_masses_by_direction_mₑ": {"in the ab plane": 2.5, "along c": 0.38}, "hole_density_of_states_mass_mₑ": 1.5, "effective_density_of_valence_states_at_300_K_per_cm3": 4.6e+19, "valence_top_at": "Γ", "distance_to_the_next_valence_band_eV": 0.36}, "ground_state": {"method": "r²SCAN+rVV10", "program": "dft", "energy_above_hull_meV_per_atom": 7, "magnetic_order": "none"}, "run_times": {"this_property": ["r²SCAN+rVV10 single point with band energies, 2 runs (5 atoms, 75 k-points): 6 s (bands at 19 k-points) and 10 s (bands at 38 k-points) on 4 vCPUs.", "r²SCAN+rVV10 single point with band energies, 4 runs (5 atoms, 75 k-points): from 6 s (bands at 320 k-points) to 18 s (bands at 253 k-points) on 16 vCPUs, summing to 46 s.", "BoltzTraP2, band interpolation and Boltzmann transport (5 atoms, 3 bands, 496 irreducible k-points): 18 s on 4 vCPUs (AMD EPYC).", "Together these used 15 vCPU-minutes."]}}